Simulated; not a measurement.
{"formula": "HfTi5In2", "space_group": "I4/mmm", "property": "relaxed structure and formation energy", "method": {"name": "r²SCAN", "program": "dft", "known_error": "On alloys and other crystals with few anions or none in our tests, it missed measured formation enthalpies by 0.05 eV per atom and volumes by 1.5% on average. Its competing phases and elements may have used any of our builds. Put on one zero, their energies agreed within 0.13 meV per atom in nine of ten, but about one magnetic run in fifty ended in another state."}, "notes": ["The values with spin–orbit coupling rest on a further run, with no atom moved and the spins started along c. All the others leave it out.", "The hull is built from a list of measured and predicted phases of these elements, in the same method. Most of those were relaxed by a learned potential and then loosely by DFT, which in a few left the potential's cell as it was.", "In our tests the cohesive energies of 22 transition metals missed by 0.4 eV per atom on average, and a compound carries its elements' errors in proportion.", "The states at the Fermi level are averaged over about 0.1 eV.", "A label such as Ti1 counts that element's sites, in the structure's order.", "The formation energy is relative to hcp Hf, ω-Ti (lower in r²SCAN than its usual form) and tetragonal In.", "Our list of phases has no other structure of this formula, so none was compared.", "r²SCAN can give a metal moments that are too large, or that the real one lacks, and can choose the wrong order."], "caution": "Some of these results are doubtful; see the notes after them.", "structure": {"cell": {"a": 4.771, "c": 13.3}, "sites": [["Hf", "2a", 0, 0, 0], ["Ti", "2b", 0, 0, 0.5], ["Ti", "8g", 0, 0.5, 0.1208], ["In", "4e", 0, 0, 0.2501]], "relaxed_in": "r²SCAN", "before_relaxation": {"source": "a calculated one from the Alexandria database", "space_group": "I4/mmm", "cell": {"a": 4.576, "c": 14.487}, "sites": [["Hf", "2a", 0, 0, 0], ["Ti", "2b", 0, 0, 0.5], ["Ti", "8g", 0, 0.5, 0.1202], ["In", "4e", 0, 0, 0.25]]}}, "values": {"formation_energy_eV_per_atom": -0.116, "energy_above_hull_meV_per_atom": 79, "cohesive_energy_eV_per_atom": 4.44, "band_gap_eV": 0.0, "states_at_fermi_level_per_eV_per_atom": 0.73, "unenhanced_sommerfeld_coefficient_mJ_per_K2_per_mol_of_atoms": 1.71, "density_g_per_cm3": 7.1, "volume_Å3_per_atom": 18.92, "magnetic_order": "antiferromagnetic", "kind_of_order_is_decided_in_this_method": false, "net_moment_μB_per_formula_unit": 0.0, "formation_energy_with_spin_orbit_eV_per_atom": -0.12, "band_gap_with_spin_orbit_eV": 0.0, "states_at_fermi_level_with_spin_orbit_per_eV_per_atom": 0.73, "dimensions_of_bonding": 3, "is_polar": false, "nearest_neighbours_Å": {"Hf–Ti": 2.88, "Ti–Ti": 2.88, "Ti–In": 2.94}, "neighbours": {"Hf": "12 Ti (8 at 2.88 and 4 at 3.37 Å) and 2 In at 3.33 Å", "Ti1": "8 Ti at 2.88 Å, 2 In at 3.32 Å and 4 Hf at 3.37 Å", "Ti2": "2 Hf at 2.88 Å, 8 Ti at 2.88 to 3.44 Å and 4 In at 2.94 Å", "In": "9 Ti (8 at 2.94 and 1 at 3.32 Å), 1 Hf at 3.33 Å and 4 In at 3.37 Å"}, "lowest_mixture_of_other_formulas": [{"formula": "Ti3In", "space_group": "I4/mmm", "share_of_atoms": 0.833, "formation_energy_eV_per_atom": -0.197, "structure_is_from": "the Materials Project"}, {"formula": "Hf3In", "space_group": "I4/mmm", "share_of_atoms": 0.167, "formation_energy_eV_per_atom": -0.185, "structure_is_by_analogy": true}], "energy_above_that_mixture_meV_per_atom": 79}, "notes_on_the_results": {"notes": ["DFT reaches this structure both by itself and after a learned potential has taken the relaxation's first steps. No distortion of lower symmetry was looked for, except any that an order of spins or orbitals brings, so the crystal may be unstable against one.", "The magnetic order is undecided, since the lowest states are too close to rank with confidence."]}, "run_times": {"relaxation_and_ground_state": ["The learned potential PET-MAD, first guess at the structure, which DFT may not use (8 atoms): 14 s on 4 vCPUs (Intel Xeon).", "r²SCAN single point, 12 runs: from 7 s (8 atoms, 75 k-points, spin-polarised) to 38 s (8 atoms, 576 k-points, spin-polarised) on 4 vCPUs, summing to 4.1 min.", "r²SCAN single point, 9 runs (spin-polarised): from 20 s (16 atoms, 144 k-points, light settings) to 88 s (32 atoms, 72 k-points, light settings) on 16 vCPUs, summing to 6.0 min.", "r²SCAN relaxation, 3 runs (spin-polarised): from 9 s (8 atoms, 243 k-points, 2 steps) to 2.0 min (32 atoms, 144 k-points, 5 steps) on 16 vCPUs (Intel Xeon), summing to 2.4 min.", "r²SCAN relaxation, 2 runs (8 atoms, 100 k-points, spin-polarised): 15 s (2 steps) and 26 s (6 steps) on 4 vCPUs (AMD EPYC).", "r²SCAN single point (16 atoms, 144 k-points, spin-polarised, light settings): 73 s on 16 vCPUs (Intel Xeon).", "r²SCAN single point with band energies (16 atoms, 288 k-points, bands at 102 k-points, spin-polarised): 48 s on 16 vCPUs (Intel Xeon).", "r²SCAN single point with density of states (16 atoms, 72 k-points, 576-point k-mesh for the density of states, spin-polarised): 21 s on 16 vCPUs (Intel Xeon).", "r²SCAN+SOC single point with density of states (16 atoms, 72 k-points, 576-point k-mesh for the density of states): 83 s on 16 vCPUs (Intel Xeon).", "Together these used 3.6 vCPU-hours."]}}